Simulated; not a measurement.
{"formula": "LuNbO4", "space_group": "C2/c", "property": "point defect", "of": {"defect": "Lu on Nb's site"}, "method": {"name": "HSE06 supercell at one k-point, with the atoms held where r²SCAN left them after a search in PBEsol, and corrected for its size", "program": "VASP 6.6.1, with our DFT code for the band gap and the permittivities, and pydefect 0.10.1 for the correction", "known_error": "This sort of defect wasn't checked systematically, but donors' levels deeper than 0.1 eV were 0.3 eV from measured ones on average, and anion vacancies' 0.5 eV; it binds localised holes less deeply than our study in r²SCAN, by up to 2 eV in the widest gaps."}, "notes": ["Charges from 0 to −2 were calculated, in a supercell of 60 atoms whose images lie 9.7 Å apart. There, at one mean-value k-point, away from Γ, VASP relaxed nine defect structures with PBEsol, and then, with r²SCAN, the best at each charge that the defect held. A relaxation stops, often at its first step in the second functional, once it is predicted to gain under 4 meV more in the first or 8 meV in the second, and that gain is counted. One that runs out of steps may have up to 50 meV left. The size correction (after Kumagai and Oba) uses a static permittivity of 14 to 30 by axis.", "This Lu has no valence electron left to give once the defect's charge is −2, so at 0 the further holes are on the host's atoms, some of which may have formed a new bond. Only the nearest neighbours are listed, so longer bonds may be left out.", "In such a compound of Nb, HSE06's gap may be too wide as well as too narrow, and the levels' depths err with it.", "The remaining notes are on the crystal's structure and ground state.", "In a wide-gap oxide of Ti, V, Nb, Ta, Mo or W, the gap in r²SCAN is typically 0 to 15% below the measured edge of absorption, by our tests."], "caution": "Some of these results are doubtful; see the notes after them.", "values": {"host_band_gap_eV": 5.23, "stable_charges": [0, -1, -2], "further_charges_may_be_stable": true, "transition_levels": [{"charges": "0/-1", "above_valence_band_eV": 0.71, "below_conduction_band_eV": 4.52}, {"charges": "-1/-2", "above_valence_band_eV": 1.21, "below_conduction_band_eV": 4.01}]}, "structure": {"cell": {"a": 7.014, "b": 10.833, "c": 5.054, "beta": 132.17}, "sites": [["Lu", "4e", 0, 0.1282, 0.25], ["Nb", "4e", 0, 0.6097, 0.25], ["O", "8f", 0.1651, 0.2881, 0.6631], ["O", "8f", 0.2499, 0.0324, 0.793]], "relaxed_in": "r²SCAN", "starting_structure": "a calculated one from the Materials Project"}, "ground_state": {"method": "r²SCAN", "program": "our DFT code", "energy_above_hull_meV_per_atom": 0, "magnetic_order": "none"}, "notes_on_the_results": {"notes": ["VASP then ran HSE06 on four of the defect's structures and on the perfect cell, with the atoms held. Those are the states that were stable in r²SCAN or might become so, and the hybrid hasn't tested any other charge. The valence-band top is the perfect cell's highest level, moved by r²SCAN's step from its k-point to the true top, and the gap of 5.2 eV is HSE06's by our DFT code.", "As the Fermi level rises through the gap, the defect's charge goes from 0 to −1, then −2. (0/−1) lies 0.71 eV above the valence-band top and 4.52 eV below the conduction-band bottom. (−1/−2) lies 1.21 eV above the valence-band top and 4.01 eV below the conduction-band bottom. No positive state was found to be stable in the gap.", "Counting from the valence-band top, the study from r²SCAN's energies, in the same gap, has (0/−1) unsettled at 0.28 eV; (−1/−2) at 1.41 eV. That study's energy at a charge of −1 isn't plain r²SCAN's, whose self-interaction tends to spread a carrier. The trapped hole's energy is taken from its orbital, as calculated in the same structure without that carrier.", "At a charge of −2, it has 6 O at 2.09 to 2.50 Å, where Nb had 6 O at 1.86 to 2.45 Å. At a charge of −1, with one unpaired electron and 71% of the atoms' spin on one O, it has 5 O at 2.08 to 2.39 Å, where Nb had 5 O at 1.86 to 2.45 Å. At a charge of 0, it has 6 O at 2.08 to 2.21 Å, where Nb had 4 O at 1.86 to 1.92 Å, and lies 0.3 Å off the site, and 2 O atoms have moved 1.0 Å off their sites.", "At a charge of −1, HSE06 leaves a force of 0.8 eV/Å, net of any in the perfect cell, on an atom, so that state might gain up to some tenths of an eV by relaxing. With self-interaction taken out, the study in r²SCAN traps a hole 1.41 eV from the valence-band top, at a charge of −1. Methods can differ by half an eV or more on such a carrier, even on one structure.", "No run was made at a positive charge, since the search stops where PBEsol shows no level of the defect's own for more holes, so such a state isn't ruled out."]}, "run_times": {"this_property": ["Our DFT code, r²SCAN single point (12 atoms, 75 k-points): 7 s on 4 vCPUs (AMD EPYC).", "Our DFT code, HSE06 single point with band energies (12 atoms, 45 k-points, bands at 6 k-points): 54 s on 16 vCPUs (AMD EPYC).", "Our DFT code, r²SCAN single point with band energies (12 atoms, 128 k-points, bands at 4 k-points): 8 s on 4 vCPUs (AMD EPYC).", "Our DFT code, r²SCAN DFPT Γ-point phonons, permittivity and Born charges with their ground state (12 atoms, 75 k-points, further k-points of its own for the field's response): 22 s on 16 vCPUs (AMD EPYC).", "pydefect, finite-size charge corrections, 19 runs: 2 to 3 s each on 4 vCPUs, summing to 41 s.", "Its runs, timed or not, include those on the perfect crystal, and the semilocal search for the defect's structures."]}}